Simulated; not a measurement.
{"fragment": "IrF3", "formula": "IrF3", "face": "Ir(100)", "about": "Part of a network of reactions for the thermal atomic layer deposition of Ir on itself. The slab was cut from the crystal at rev-vdW-DF2's lattice (a = 3.859 Å), and is 7.7 Å thick, with its lowest 60% of atoms held. In rev-vdW-DF2 its surface energy is 22% above that of the lowest face that was tried, (111). In rev-vdW-DF2's tests of this slab with Cl, CO and an adatom, a finer k-mesh than the energies' moved an energy of adsorption by up to 0.009 eV (0.5%), a wider cell (where the site was the same) by 0.02 eV (0.9%), and more held layers by 0.06 eV (3.3%), where the percentages are of those energies' mean size. This face is as it was cut. A real clean Ir(100) takes on a denser, nearly hexagonal top layer, which many adsorbates undo, and which wasn't calculated.", "method": "Plane-wave PAW DFT. rev-vdW-DF2 made the structures and vibrations, from starts that learned potentials proposed, and r²SCAN+rVV10, optB88-vdW and RPBE are single points on those structures. optB88-vdW is close kin to rev-vdW-DF2, so their agreement shows little, and RPBE has no dispersion, so it binds large fragments too weakly. A star marks what is adsorbed. Each fragment is alone in its cell on a clean face, where a film that grows is crowded and rough. Energies are electronic, with no zero-point energy unless they say so. The slab is Ir80, with its lowest 48 atoms held, in a cell of 1.19 nm² by 25 Å, with a dipole correction. Its k-mesh is 2×2 shifted for structures and 3×3 shifted for energies, which are extrapolated from a Gaussian smearing of 0.2 eV. Each energy had a search for lower electronic states. rev-vdW-DF2's also tested for a magnet, and the other methods have spin only where it found one. Free molecules and solids were relaxed in rev-vdW-DF2 too, in cells and meshes of their own, and each method has one cutoff for them and the slab. Atoms count as bonded within 1.22 times the sum of their covalent radii plus 0.1 Å, and hollows of different stacking aren't told apart. Wavenumbers are with the slab held still, so by the reduced mass the stretch of a bond to one of its atoms is too low, by up to about half where that atom is much the lighter.", "search": "The learned potential PET-MAD relaxed 112 starts, which were made by docking it at random sites. It then tried 64 changes to the lowest. Another learned potential relaxed 144 more starts. DFT relaxed 2 of the proposed structures.", "known_errors": ["Against 9 binding energies of H, O and small molecules on Ru, Rh and Ir, derived from measurements, the mean absolute error was 0.33 eV (29% of the mean size) in rev-vdW-DF2, 0.49 (43%) in r²SCAN+rVV10, 0.33 (29%) in optB88-vdW and 0.29 (25%) in RPBE. In rev-vdW-DF2, all of them were too strong. RPBE's error is mostly that of NH₃ and two alkanes, which it binds too weakly or not at all. In rev-vdW-DF2, 7 differences between them of over 0.2 eV (0.61 on average) were 25% off, and 100% had the right sign. So rev-vdW-DF2 missed our pass mark (0.2 eV and 25%, with differences under 50% off and 85% right in sign). Trends between faces are barely tested. No measured case had a halogen, a precursor or a large ligand, or was on Mo or a compound.", "In all 26 whole reactions that were checked against tabulated enthalpies (of metal halides, carbonyls and RuO₄), all four methods put the way from the gaseous precursor to the film too far uphill, by a mean 1.6 to 1.9 eV a molecule (47% to 57% of the mean size). Their spread doesn't show this error, and how it's shared among the steps is unknown.", "A random 75 early fragments were searched again, about three times as hard and from another seed. In rev-vdW-DF2 that found a state over 0.1 eV lower (3% of a mean formation energy) in 6 of them, by at most 0.8 eV. The larger ones among them had had about 50 to 65 starts on PET-MAD, where later ones have 112."], "first_starts_that_became_something_else_on_PET-MAD": {"IrF* + 2 F*": 37, "IrF2* + F*": 18}, "adsorption_energy_eV": {"reaction": "IrF3(g) → IrF3*", "unpaired_electrons_in_the_gas": 2, "rev-vdW-DF2": -4.53, "r²SCAN+rVV10": -4.79, "optB88-vdW": -4.47, "RPBE": -3.32, "range": "1.47 eV, 34% of their mean size (0.32 eV without RPBE)", "signs": "agree"}, "formation_energy_eV": {"reaction": "Ir(solid) + 3 HF(g) → IrF3* + 1.5 H2(g)", "rev-vdW-DF2": 1.02, "r²SCAN+rVV10": 0.69, "optB88-vdW": 0.76, "RPBE": 1.6, "range": "0.91 eV, 89% of their mean size (0.33 eV without RPBE)", "signs": "agree"}, "desorption": {"about": "Whole, by detailed balance with an ideal gas, assuming that every collision sticks with no barrier, on 15 sites a nm². It may react sooner. The adsorbate's atoms vibrate harmonically on a rigid slab, with imaginary modes and those under 50 cm⁻¹ raised to that, which understates the entropy of what is loosely bound.", "°C": [200, 300, 400], "rev-vdW-DF2_zero_point_change_on_adsorbing_eV": 0.03, "free_energy_of_adsorption_at_10_Pa_eV": {"rev-vdW-DF2": [-3.09, -2.8, -2.52], "r²SCAN+rVV10": [-3.36, -3.07, -2.79], "optB88-vdW": [-3.03, -2.75, -2.46], "RPBE": [-1.88, -1.6, -1.31]}, "log10_rate_constant_per_s": {"rev-vdW-DF2": [-29.2, -21.0, -15.2], "r²SCAN+rVV10": [-32.0, -23.3, -17.2], "optB88-vdW": [-28.6, -20.5, -14.8], "RPBE": [-16.4, -10.4, -6.2], "range": [15.6, 12.9, 11.0], "range_without_RPBE": [3.4, 2.8, 2.4]}}, "in_rev-vdW-DF2": {"bonded": "Ir to 4 Ir; F to 1 Ir (×2)", "bonds_to_the_slab_Å": {"Ir1–Ir(s)": [2.68, 2.68, 2.7, 2.7], "F3–Ir(s)": [2.14], "F4–Ir(s)": [2.14]}, "own_bonds_Å": {"Ir1–F2": 1.88, "Ir1–F3": 2.02, "Ir1–F4": 2.02}, "bader_charge_e": -0.68, "bader_charges_e": {"Ir1": 0.91, "F2": -0.51, "F3": -0.54, "F4": -0.55}, "work_function_eV": {"clean": 5.81, "with_it": 6.32}, "d_band_centre_of_the_bonded_atoms_when_clean_eV": -2.02, "largest_move_of_a_slab_atom_Å": 0.08, "wavenumbers_cm-1": "51 67 74 111 139 172 188 296 323 453 477 612", "poses_and_their_eV_above_it_on_the_structures_mesh": [["Ir to 4 Ir; F to 1 Ir (×2)", 0.0], ["Ir to 2 Ir; F to 1 Ir (×2)", 0.31]], "structure_Å": "Ir1 0.00 0.00 1.92; F2 0.00 0.00 3.80; F3 -1.42 1.41 2.19; F4 1.42 -1.41 2.19; Ir(s) -1.38 1.38 0.05; Ir(s) -1.37 -1.38 0.08; Ir(s) 1.38 1.38 0.08; Ir(s) 1.38 -1.38 0.05"}, "run_times": ["a search for a fragment's poses with the learned potential PET-MAD (84 atoms): 770 s on 16 vCPUs (AMD EPYC).", "relaxations with a learned potential, and not DFT (84 atoms): 23 s on one shared H100.", "rev-vdW-DF2 relaxation of a slab, 3 runs (80 to 84 atoms): 58 to 621 s each on 16 vCPUs (AMD EPYC, Intel Xeon).", "rev-vdW-DF2 single point on a slab, with a search for lower electronic states, 3 runs (80 to 84 atoms): 29 to 641 s each on 16 vCPUs (AMD EPYC).", "r²SCAN+rVV10 single point on a slab, with a search for lower electronic states, 2 runs (80 to 84 atoms): 193 to 208 s each on 16 vCPUs (AMD EPYC).", "optB88-vdW single point on a slab, with a search for lower electronic states, 2 runs (80 to 84 atoms): 49 to 76 s each on 16 vCPUs (AMD EPYC).", "RPBE single point on a slab, with a search for lower electronic states, 2 runs (80 to 84 atoms): 56 to 110 s each on 16 vCPUs (AMD EPYC, Intel Xeon).", "rev-vdW-DF2 force constants of an adsorbate by finite differences in the DFT code (84 atoms): 475 s on 16 vCPUs (AMD EPYC)."]}